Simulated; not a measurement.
{"formula": "SrZrN2", "space_group": "I-42d", "property": "refractive index and optical absorption", "method": {"name": "r²SCAN by independent particles, moved to HSE06's gap, without excitons, local fields, phonons or spin–orbit coupling", "program": "dft", "known_error": "In our tests on 54 crystals with direct gaps over 1.2 eV, it missed the refractive index measured below the gap by 3% on average, while Abbe numbers were about a quarter too high, and absorption near the edge was often only half the measured."}, "notes": ["The onsets share the error of HSE06's gap. In our tests on 150 semiconductors to which it gave 1 to 4 eV, HSE06 missed the measured gap by 0.3 eV on average, and was up to about 1 eV too narrow in ionic ones.", "The remaining notes are on the crystal's structure and ground state.", "The gap in r²SCAN is typically 20 to 30% too narrow, by our tests."], "caution": "The crystal's structure or ground state is in some doubt; see the notes after the results.", "values": {"refractive_index_at_long_wavelengths": 2.38, "electronic_permittivity": 5.67, "refractive_index_at_589_nm": 2.51, "refractive_index_at_589_nm_by_polarisation": {"across c": 2.53, "along c": 2.45}, "birefringence_at_long_wavelengths": 0.073, "birefringence_at_589_nm": 0.077, "abbe_number": 15, "onset_of_direct_absorption_at_1_per_μm_eV": 3.67, "onset_above_band_gap_eV": 0.48, "onset_of_direct_absorption_at_10_per_μm_eV": 3.87, "direct_absorption_at_589_nm_per_μm": 0, "efficiency_of_an_ideal_solar_cell_0.5_μm_thick_by_direct_absorption_percent": 0.7}, "structure": {"cell": {"a": 5.82, "c": 8.424}, "sites": [["Sr", "4a", 0, 0, 0], ["Zr", "4b", 0, 0, 0.5], ["N", "8d", 0.3197, 0.25, 0.125]], "relaxed_in": "r²SCAN", "starting_structure": "a calculated one from the Alexandria database"}, "ground_state": {"method": "r²SCAN", "program": "dft", "energy_above_hull_meV_per_atom": 79, "magnetic_order": "none"}, "notes_on_the_results": {"notes": ["Every transition is moved up by 0.53 eV, which makes the least direct gap 3.39 eV, as in HSE06. The band gap in HSE06 is 3.19 eV, and without phonons nothing is absorbed between the two.", "The transition across r²SCAN's least direct gap, at Γ, is forbidden or nearly so: its Kane energy 2|p|²/m is under 0.01 eV. The first transition at that point whose mean Kane energy is 1 eV or more lies 0.92 eV higher.", "The polarisations' onsets lie close together: their spread, from where one reaches 1 per μm to where all do, is 0.01 eV.", "Up to 10 eV, the mean ε₂, smoothed by 0.1 eV, has peaks of 8.6 at 4.7 eV and 9.5 at 6.6 eV.", "Sunlight (AM1.5G) offers 1.1 mA/cm² above the band gap of 3.19 eV, of which a film 500 nm thick on a mirror, with no reflection at its front, absorbs 0.3 by direct transitions. With only the radiative loss of a perfect absorber with that gap, a film's efficiency would be 0.7%.", "The remaining notes are on the crystal's structure and ground state.", "The crystal lies 79 meV per atom above another structure of this formula, one from the Materials Project in space group P4/nmm.", "Another structure of this formula, one from the Materials Project in space group R-3m, lies 76 meV per atom below the crystal."]}, "run_times": {"this_property": ["HSE06 single point with band energies (8 atoms, 75 k-points, bands at 4 k-points): 17 s on 16 vCPUs (Intel Xeon).", "r²SCAN single point with independent-particle optics (8 atoms, 5×5×5 k-mesh, 81 bands, k·p interpolation between the k-points): 38 s on 4 vCPUs (Intel Xeon).", "r²SCAN single point with independent-particle optics (8 atoms, 5×5×5 k-mesh, 1 k-point for the optics, 35 empty bands): 15 s on 4 vCPUs (Intel Xeon).", "Together these used 8.1 vCPU-minutes."]}}